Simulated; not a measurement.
{"formula": "MgIrIn", "space_group": "Fddd", "property": "relaxed structure and formation energy", "method": {"name": "r²SCAN", "program": "dft", "known_error": "On alloys and other crystals with few anions or none in our tests, it missed measured formation enthalpies by 0.05 eV per atom and volumes by 1.5% on average. Its competing phases and elements may have used any of our builds. Put on one zero, their energies agreed within 0.13 meV per atom in nine of ten, but about one magnetic run in fifty ended in another state."}, "notes": ["A learned potential took the relaxation's first steps, and DFT finished it. No distortion of lower symmetry was looked for, except any that an order of spins or orbitals brings, so the crystal may be unstable against one.", "The values with spin–orbit coupling rest on a further run, with no atom moved. All the others leave it out.", "The hull is built from a list of measured and predicted phases of these elements, in the same method. Most of those were relaxed by a learned potential and then loosely by DFT, which in a few left the potential's cell as it was.", "In our tests the cohesive energies of 22 transition metals missed by 0.4 eV per atom on average, and a compound carries its elements' errors in proportion.", "The states at the Fermi level are averaged over about 0.1 eV.", "The formation energy is relative to hcp Mg, fcc Ir and tetragonal In."], "caution": "Some of these results are doubtful; see the notes after them.", "values": {"formation_energy_eV_per_atom": -0.355, "energy_above_hull_meV_per_atom": 57, "cohesive_energy_eV_per_atom": 4.1, "band_gap_eV": 0.0, "states_at_fermi_level_per_eV_per_atom": 0.37, "unenhanced_sommerfeld_coefficient_mJ_per_K2_per_mol_of_atoms": 0.88, "density_g_per_cm3": 9.45, "volume_Å3_per_atom": 19.41, "magnetic_order": "none", "formation_energy_with_spin_orbit_eV_per_atom": -0.346, "band_gap_with_spin_orbit_eV": 0.0, "states_at_fermi_level_with_spin_orbit_per_eV_per_atom": 0.37, "dimensions_of_bonding": 3, "is_polar": false, "nearest_neighbours_Å": {"Mg–Ir": 2.66, "Ir–In": 2.7}, "neighbours": {"Mg": "4 Ir (2 at 2.66 and 2 at 2.86 Å), 3 Mg (2 at 3.00 and 1 at 3.46 Å) and 6 In (2 at 3.17 and 4 at 3.48 Å)", "Ir": "4 Mg (2 at 2.66 and 2 at 2.86 Å), 4 In (2 at 2.70 and 2 at 2.76 Å) and 2 Ir at 2.84 Å", "In": "4 Ir (2 at 2.70 and 2 at 2.76 Å), 3 In (1 at 3.05 and 2 at 3.27 Å) and 6 Mg (2 at 3.17 and 4 at 3.48 Å)"}, "lowest_mixture_of_other_formulas": [{"formula": "MgIrIn2", "space_group": "Pnma", "share_of_atoms": 0.667, "formation_energy_eV_per_atom": -0.338, "structure_is_by_analogy": true}, {"formula": "MgIr", "space_group": "Cmce", "share_of_atoms": 0.333, "formation_energy_eV_per_atom": -0.401, "structure_is_from": "the Materials Project"}], "energy_above_that_mixture_meV_per_atom": 4}, "structure": {"origin_choice": 2, "cell": {"a": 5.206, "b": 10.06, "c": 17.794}, "sites": [["Mg", "16g", 0.125, 0.125, 0.0279], ["Ir", "16g", 0.125, 0.125, 0.4959], ["In", "16f", 0.125, 0.4733, 0.125]], "relaxed_in": "r²SCAN", "before_relaxation": {"source": "a calculated one, made by putting other elements into a structure from the Materials Project or the Crystallography Open Database and relaxing it with the learned potential PET-OMat", "space_group": "Fddd", "origin_choice": 2, "cell": {"a": 5.257, "b": 10.095, "c": 17.96}, "sites": [["Mg", "16g", 0.125, 0.125, 0.0296], ["Ir", "16g", 0.125, 0.125, 0.495], ["In", "16f", 0.125, 0.4731, 0.125]]}}, "notes_on_the_results": {"notes": ["The crystal lies 57 meV per atom above another structure of this formula, one built by analogy with a form of MgRhIn, in space group P4_2/mmc. That structure has a formation energy of −0.412 eV per atom and 20.4 Å³ per atom, and is listed with 6 atoms in its primitive cell. On its own mesh of k-points, that structure's gap is zero in r²SCAN.", "No lower state came from starting with parallel or opposed spins."]}, "run_times": {"relaxation_and_ground_state": ["r²SCAN single point, 11 runs: from 11 s (12 atoms, 48 k-points, spin-polarised) to 52 s (12 atoms, 160 k-points, spin-polarised, light settings) on 4 vCPUs, summing to 6.5 min.", "r²SCAN relaxation (12 atoms, 192 k-points, 5 steps): 7 s on 16 vCPUs (AMD EPYC).", "r²SCAN single point with band energies (12 atoms, 240 k-points, bands at 200 k-points): 50 s on 4 vCPUs (Intel Xeon 6975P-C).", "r²SCAN single point with density of states (12 atoms, 96 k-points, 768-point k-mesh for the density of states): 7 s on 16 vCPUs (AMD EPYC).", "r²SCAN+SOC single point with density of states (12 atoms, 96 k-points, 768-point k-mesh for the density of states): 49 s on 16 vCPUs (AMD EPYC).", "Together these used 46 vCPU-minutes."]}}